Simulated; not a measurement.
{"formula": "Au2Zn", "space_group": "P6_3/mmc", "property": "band gap", "method": {"name": "HSE06, without phonons or spin–orbit coupling", "program": "dft", "known_error": "In our tests HSE06 closed several narrow gaps, of up to 0.3 eV, and an optical one of 0.75 eV. A zero can also be false where the real crystal has a lower symmetry."}, "caution": "The crystal's structure or ground state is in some doubt; see the notes after the results.", "values": {"band_gap_eV": 0.0, "band_gap_with_spin_orbit_eV": null}, "structure": {"cell": {"a": 4.484, "c": 5.647}, "sites": [["Au", "2a", 0, 0, 0], ["Au", "2c", "1/3", "2/3", 0.25], ["Zn", "2d", "1/3", "2/3", 0.75]], "relaxed_in": "r²SCAN", "starting_structure": "a calculated one from the Open Quantum Materials Database"}, "ground_state": {"method": "r²SCAN", "program": "dft", "energy_above_hull_meV_per_atom": 14, "band_gap_eV": 0.0, "band_gap_with_spin_orbit_eV": 0.0, "magnetic_order": "none"}, "notes_on_the_results": {"notes": ["HSE06 with spin–orbit coupling wasn't run, since so plain a metal would have no gap with it either.", "The remaining notes are on the crystal's structure and ground state.", "Another structure of this formula, one built by analogy with a form of MgAu₂, in space group Immm, lies 9 meV per atom below the crystal."]}, "run_times": {"this_property": ["HSE06 single point with band energies (6 atoms, 180 k-points, bands at 6 k-points): 47 s on 16 vCPUs (Intel Xeon)."]}}